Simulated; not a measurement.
{"formula": "PbMgCd2F8", "space_group": "P2/m", "property": "relaxed structure and formation energy", "method": {"name": "r²SCAN", "program": "dft", "known_error": "On oxides and halides in our tests, it missed measured formation enthalpies by 0.07 eV per atom and volumes by 1% on average. Its competing phases and elements may have used any of our builds. Put on one zero, their energies agreed within 0.13 meV per atom in nine of ten, but about one magnetic run in fifty ended in another state."}, "notes": ["A learned potential took the relaxation's first steps, and DFT finished it. No distortion of lower symmetry was looked for, except any that an order of spins or orbitals brings, so the crystal may be unstable against one.", "The values with spin–orbit coupling rest on a further run, with no atom moved. All the others leave it out. In our tests on four compounds of Pb, formation energies lay 0.12 eV per atom below measured enthalpies on average without the coupling, and 0.03 below with it.", "The hull is built from a list of measured and predicted phases of these elements, in the same method. Most of those were relaxed by a learned potential and then loosely by DFT, which in a few left the potential's cell as it was.", "Without spin–orbit coupling, which lowers free atoms of Tl, Pb, Bi and Po, the cohesive energy is too high.", "A label such as F1 counts that element's sites, in the structure's order.", "The formation energy is relative to fcc Pb, hcp Mg, hcp Cd and F₂ molecules.", "Our list of phases has no other structure of this formula, so none was compared.", "Without spin–orbit coupling, the gap in r²SCAN of a halide of Tl or Pb is typically about 10% too narrow.", "With spin–orbit coupling a gap in r²SCAN is usually too narrow, so it needn't be nearer the real one than the gap without."], "structure": {"cell": {"a": 5.025, "b": 7.029, "c": 5.072, "beta": 90.89}, "sites": [["Pb", "1a", 0, 0, 0], ["Mg", "1b", 0, 0.5, 0], ["Cd", "2l", 0.5, 0.2674, 0.5], ["F", "2m", 0.3712, 0, 0.7141], ["F", "2n", 0.3021, 0.5, 0.7344], ["F", "4o", 0.1695, 0.2911, 0.2104]], "relaxed_in": "r²SCAN", "before_relaxation": {"source": "a calculated one from the Alexandria database", "space_group": "P2/m", "cell": {"a": 4.963, "b": 7.151, "c": 5.284, "beta": 90.96}, "sites": [["Pb", "1a", 0, 0, 0], ["Mg", "1b", 0, 0.5, 0], ["Cd", "2l", 0.5, 0.2674, 0.5], ["F", "2m", 0.3549, 0, 0.7], ["F", "2n", 0.2953, 0.5, 0.7264], ["F", "4o", 0.1779, 0.2896, 0.1992]]}}, "values": {"formation_energy_eV_per_atom": -2.779, "energy_above_hull_meV_per_atom": 69, "cohesive_energy_eV_per_atom": 3.92, "band_gap_eV": 3.94, "gap_is_direct": false, "least_direct_gap_eV": 4.34, "density_g_per_cm3": 5.64, "volume_Å3_per_atom": 14.93, "magnetic_order": "none", "formation_energy_with_spin_orbit_eV_per_atom": -2.745, "band_gap_with_spin_orbit_eV": 3.77, "least_direct_gap_with_spin_orbit_eV": 4.17, "dimensions_of_bonding": 3, "is_polar": false, "nearest_neighbours_Å": {"Mg–F": 2.0, "Cd–F": 2.21, "Pb–F": 2.38}, "neighbours": {"Pb": "6 F (2 at 2.38 and 4 at 2.45 Å) [PbF₆ octahedron, angles 67 to 113°]", "Mg": "6 F (4 at 2.00 and 2 at 2.05 Å) [MgF₆ octahedron, angles 85 to 95°]", "Cd": "6 F (2 at 2.21, 2 at 2.26 and 2 at 2.27 Å) [CdF₆ octahedron, angles 68 to 102°]", "F1": "2 Cd at 2.27 Å and 1 Pb at 2.38 Å", "F2": "1 Mg at 2.05 Å and 2 Cd at 2.26 Å", "F3": "1 Mg at 2.00 Å, 1 Cd at 2.21 Å and 1 Pb at 2.45 Å"}, "shortest_distances_of_other_pairs_Å": {"Cd–Cd": 3.27, "Pb–Mg": 3.51, "Mg–Cd": 3.9}, "lowest_mixture_of_other_formulas": [{"formula": "CdF2", "space_group": "Fm-3m", "share_of_atoms": 0.5, "formation_energy_eV_per_atom": -2.495, "structure_is_from": "the Materials Project"}, {"formula": "Pb2MgF6", "space_group": "P4_2/ncm", "share_of_atoms": 0.375, "formation_energy_eV_per_atom": -2.988, "structure_is_by_analogy": true}, {"formula": "MgF2", "space_group": "P4_2/mnm", "share_of_atoms": 0.125, "formation_energy_eV_per_atom": -3.835, "structure_is_from": "the Materials Project"}], "energy_above_that_mixture_meV_per_atom": 69}, "notes_on_the_results": {"notes": ["Through its 6 F, Pb shares edges with 2 Mg, and corners with 8 Cd. Through its 6 F, Mg shares edges with 2 Pb, and corners with 8 Cd. Through its 6 F, Cd shares edges with 2 Cd, and corners with 4 Pb and 4 Mg.", "No moments survive from a start with parallel spins.", "The band gap is indirect, from the zone-boundary point k = (0.5, 0.5, 0) to the zone-boundary point k = (0, 0, 0.5). The least direct gap lies at the zone-boundary point k = (0, 0, 0.5). Here k is in the reciprocal axes of the conventional cell."]}, "run_times": {"relaxation_and_ground_state": ["The learned potential PET-MAD, first guess at the structure, which DFT may not use (12 atoms): 16 s on 4 vCPUs (AMD EPYC).", "r²SCAN single point, 3 runs (12 atoms): from 7 s (36 k-points) to 27 s (216 k-points) on 4 vCPUs (Intel Xeon), summing to 56 s.", "r²SCAN relaxation (12 atoms, 60 k-points, 6 steps): 17 s on 4 vCPUs (Intel Xeon).", "r²SCAN single point with band energies (12 atoms, 60 k-points, bands at 124 k-points): 9 s on 16 vCPUs (Intel Xeon).", "r²SCAN single point with band energies, 2 runs (12 atoms, 60 k-points): 16 s (bands at 10 k-points) and 17 s (bands at 41 k-points) on 4 vCPUs (Intel Xeon).", "r²SCAN+SOC single point with band energies, 2 runs (12 atoms, 36 k-points): 9 s (bands at 14 k-points) and 9 s (with a search for the band edges over many further k-points) on 16 vCPUs (Intel Xeon).", "Together these used 15 vCPU-minutes."]}}